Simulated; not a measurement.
{"formula": "CaSc2SiN4", "space_group": "Cmcm", "property": "spin–orbit splittings at the band edges", "method": {"name": "r²SCAN with spin–orbit coupling", "program": "dft", "known_error": "In our tests on 11 semiconductors with no atom heavier than tellurium, r²SCAN's split-off energies were typically 5% under the measured ones (in Carrier and Wei, arXiv:cond-mat/0403409), while its gaps are usually too narrow, and its spin splittings have had only one test against measurement (Sakano et al., arXiv:1205.3005)."}, "notes": ["The bands, and so the gap, were made self-consistent with spin–orbit coupling, with no atom moved.", "The crystal has an inversion, which with time reversal keeps every level twofold, so no band's spins are split.", "Coordinates of k are in the reciprocal axes of the conventional cell.", "The remaining notes are on the crystal's structure and ground state.", "The gap in r²SCAN is typically 20 to 30% too narrow, by our tests."], "structure": {"cell": {"a": 3.125, "b": 11.001, "c": 11.002}, "sites": [["Ca", "4c", 0, 0.0988, 0.25], ["Sc", "8f", 0, 0.3694, 0.0365], ["Si", "4c", 0, 0.8279, 0.25], ["N", "4a", 0, 0, 0], ["N", "4c", 0, 0.4155, 0.25], ["N", "8f", 0, 0.2588, 0.6219]], "relaxed_in": "r²SCAN", "starting_structure": "a calculated one from the Alexandria database"}, "values": {"r²SCAN_gap_without_the_coupling_eV": 1.49, "r²SCAN_gap_with_the_coupling_eV": 1.49, "valence_top_at": "Γ", "conduction_bottom_at": "zone-boundary point k = (0, 1, 0)", "valence_spin_splitting_meV": 0, "valence_spin_splitting_coefficient_α_eV_Å": 0, "conduction_spin_splitting_meV": 0, "conduction_spin_splitting_coefficient_α_eV_Å": 0}, "ground_state": {"method": "r²SCAN", "program": "dft", "energy_above_hull_meV_per_atom": 96, "magnetic_order": "none"}, "notes_on_the_results": {"notes": ["Without the coupling, neither edge is a threefold level that lies clear of the other bands, so no split-off energy is given."]}, "run_times": {"this_property": ["r²SCAN+SOC single point with band energies (16 atoms, 40 k-points, with a search for the band edges over many further k-points): 19 s on 16 vCPUs (AMD EPYC)."]}}